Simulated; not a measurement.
{"material": "Pbca HfO₂(010) on Fm-3m TaC(100)", "what": "A dielectric film's permittivity, and the inverse capacitance of its ideal interface, calculated in r²SCAN+rVV10", "check_against_measurements": "The interface capacitance from this method failed its check against measurements, so it is only an ideal, abrupt interface's and shouldn't be taken for a real device's. On six measured capacitors it did worse than guessing, being about 60 m²/F too low for two of amorphous Al₂O₃, for which sapphire stood in, and from 7 too low to 9 too high for the others. The permittivities were far better than guessing, but also missed the bars that were set beforehand: the static one through a few crystals with soft modes, and the electronic one narrowly.", "cell": {"method": "Both lattices are from r²SCAN+rVV10 in VASP, and the electrode is strained to fit the film. This is the pair's smallest fit, whose faces needn't be those that would grow. The learned potential PET-MAD, with D3's dispersion, relaxed 32 placings and chose the endings and how the two lie. r²SCAN+rVV10 in our DFT code then relaxed the stack to 0.01 eV/Å, within any symmetry that it nearly had, and with the electrode's last 3 Å held where that potential left it. The DFT runs have no spin. It wasn't searched for unstable modes, and nothing tests whether the two would react.", "film": {"bulk_lattice_lengths_A": [5.037, 9.968, 5.214], "atoms": 144, "thickness_between_outer_atoms_A": 29.1, "plane_at_the_interface_before_relaxing": "4 O"}, "electrode": {"bulk_lattice_lengths_A": [4.455, 4.455, 4.455], "atoms": 50, "thickness_between_outer_atoms_A": 9.0, "plane_at_the_interface_before_relaxing": "5 Ta and 5 C", "strain_in_the_plane": "+4.7% and +1.1%"}, "shortest_distance_across": "2.04 Å, from the electrode's Ta to the film's O"}, "definitions": "The permittivity is along the film's normal. For a film of thickness t, 1/C per area is t/(ε ε₀) plus this one interface's inverse capacitance, and a capacitor's other interface adds its own. t counts from where the film would begin if all its atoms had the density of its middle, and each Å by which that plane is moved into the film adds 11.29/ε m²/F. A negative value only means that the film acts thinner than t. The added oxide thickness is the same quantity in Å of SiO₂. The electrode's imperfect screening is included. A small part of that, the Fermi level's rise within its bands, was worked out from its levels outside the program. Here t counts from 1.36 Å above the electrode's highest atom. Our DFT code's own output counts t from the input's dielectric_boundary, midway between the two sides, and lacks that small part, so it prints another value.", "with_relaxed_ions": {"method": "r²SCAN+rVV10, on 4×4 k-points with 0.15 eV of Gaussian smearing. A charged sheet over the film draws in 3×10¹² electrons per cm², and the values come from a straight line through the potential's change in the film. The ions relax in its field, at 0 K, with the film free along its normal and in shear but clamped in its plane. Constant forces cancel those that the first relaxation left.", "program": "Our DFT code (PAW, 500 eV)", "known_error": "The permittivity was a median of 4% from measurements at room temperature, on 39 crystals, but four of the five measured above 30 came out 18 to 110% too high. The inverse capacitance failed its check, and in trials on about 40 stacks a thicker film, a tighter relaxation or an electrode's finer k-mesh moved it by up to 0.8 m²/F, but for one that then fell into another structure.", "errors_from_the_lines_bend_and_any_leak_alone": {"permittivity": 0.1, "inverse_capacitance_m2_per_F": 0.04}, "static_permittivity": 22.7, "inverse_interface_capacitance_m2_per_F": -0.3, "added_oxide_thickness_A": -0.1}, "with_frozen_ions": {"method": "r²SCAN+rVV10, on 4×4 k-points with 0.15 eV of Gaussian smearing. A charged sheet over the film draws in 3×10¹² electrons per cm², and the values come from a straight line through the potential's change in the film. The ions are frozen.", "program": "Our DFT code (PAW, 500 eV)", "known_error": "The permittivity was 5% too high on average, against 36 measured crystals. This inverse capacitance wasn't compared with measurements. A k-mesh twice as fine moved it by up to 0.3 m²/F on ten electrodes. VASP repeated it within 0.5 on five of the six stacks that had a value in both codes.", "errors_from_the_lines_bend_and_any_leak_alone": {"permittivity": 0.004, "inverse_capacitance_m2_per_F": 0.03}, "electronic_permittivity": 4.88, "inverse_interface_capacitance_m2_per_F": -0.3, "added_oxide_thickness_A": -0.1}, "bulk_crystal": {"method": "The dielectric response of the film's bulk crystal in r²SCAN+rVV10, along the film's normal, at 0 K and in a fixed cell", "program": "our DFT code", "known_error": "Against measurements, the electronic value was 5% too high on average (41 crystals). The static one was a median of 5% off (43), but up to 60% too high where a mode is soft, and over three times too high in rutile.", "pressure_at_this_lattice_GPa": 1.1, "static_permittivity": 22.4, "electronic_permittivity": 4.88}, "structure": {"about": "As relaxed above. The first 144 atoms are the film's.", "cell_in_the_plane_A": [[5.037, 5.214], [-5.037, 5.214]], "symbols": "O O Hf Hf O O O O Hf Hf O O O O Hf Hf O O O O Hf Hf O O O O Hf Hf O O O O Hf Hf O O O O Hf Hf O O O O Hf Hf O O O O Hf Hf O O O O Hf Hf O O O O Hf Hf O O O O Hf Hf O O O O Hf Hf O O O O Hf Hf O O O O Hf Hf O O O O Hf Hf O O O O Hf Hf O O O O Hf Hf O O O O Hf Hf O O O O Hf Hf O O O O Hf Hf O O O O Hf Hf O O O O Hf Hf O O O O Hf Hf O O Ta C Ta C Ta C Ta C Ta C Ta C Ta C Ta C Ta C Ta C Ta C Ta C Ta C Ta C Ta C Ta C Ta C Ta C Ta C Ta C Ta C Ta C Ta C Ta C Ta C", "positions_A": "-0.46 9.68 45.98; 2.06 3.43 45.98; -1.32 8.20 45.00; 1.20 4.91 45.00; -2.53 6.45 44.18; -0.01 1.45 44.18; 2.58 3.96 43.58; 0.06 9.15 43.58; 1.29 2.42 42.75; -1.23 5.48 42.75; 0.66 0.69 41.81; -1.86 7.20 41.81; 3.20 4.61 40.99; 0.68 3.28 40.99; -1.21 8.05 40.05; 1.31 5.06 40.05; 0.01 6.49 39.13; -2.51 6.62 39.13; 0.03 4.00 38.67; 2.55 3.89 38.67; 1.25 2.46 37.75; -1.27 5.44 37.75; -3.16 5.90 36.81; -0.64 7.21 36.81; 4.40 4.60 36.00; 1.88 3.29 36.00; -1.27 8.04 35.06; 1.25 5.07 35.06; -2.49 6.49 34.14; 0.03 1.40 34.14; 2.52 4.01 33.67; 0.01 9.10 33.67; 1.30 2.46 32.75; -1.22 5.43 32.75; -4.36 5.90 31.81; -1.84 7.21 31.81; 3.19 4.60 31.00; 0.67 3.29 31.00; -1.22 8.04 30.06; 1.30 5.07 30.06; 0.01 6.49 29.14; -2.51 6.61 29.14; 0.03 4.01 28.67; 2.55 3.89 28.67; 1.25 2.46 27.75; -1.27 5.43 27.75; -3.15 5.90 26.81; -0.63 7.21 26.81; 4.40 4.60 26.01; 1.88 3.29 26.00; -1.26 8.03 25.06; 1.25 5.07 25.06; -2.48 6.49 24.12; 0.02 1.40 24.13; 2.52 3.99 23.68; 0.00 9.10 23.69; 1.29 2.47 22.74; -1.22 5.41 22.74; 0.61 0.71 21.80; -1.97 7.10 21.69; 3.11 4.47 21.06; 0.62 3.39 21.08; -1.16 7.99 20.04; 1.36 5.10 20.10; 0.34 6.85 19.00; -2.09 6.28 18.96; -0.06 4.25 18.72; 2.39 3.61 18.66; 1.64 1.86 17.59; -0.57 5.70 17.50; -2.50 5.08 16.86; -1.10 7.72 16.92; -0.46 4.47 45.98; -2.98 3.43 45.98; -1.32 2.98 45.00; -3.84 4.91 45.00; 2.51 6.45 44.18; -0.01 6.66 44.18; -2.46 3.96 43.58; 0.06 3.93 43.58; 1.29 7.63 42.75; 3.81 5.48 42.75; 0.66 5.90 41.81; -1.86 1.99 41.81; -1.84 4.61 40.99; 0.68 8.50 40.99; -1.21 2.84 40.05; -3.73 5.06 40.05; 0.01 1.28 39.13; 2.53 6.62 39.13; 0.03 9.22 38.67; -2.49 3.89 38.67; 1.25 7.67 37.75; 3.77 5.44 37.75; 1.88 5.90 36.81; -0.64 2.00 36.81; -0.64 4.60 36.00; 1.88 8.50 36.00; -1.27 2.83 35.06; -3.78 5.07 35.06; 2.55 6.49 34.14; 0.03 6.61 34.14; -2.51 4.01 33.67; 0.01 3.89 33.67; 1.30 7.68 32.75; 3.82 5.43 32.75; 0.67 5.90 31.81; -1.84 2.00 31.81; -1.84 4.60 31.00; 0.67 8.50 31.00; -1.22 2.82 30.06; -3.73 5.07 30.06; 0.01 1.28 29.14; 2.52 6.61 29.14; 0.03 9.22 28.67; -2.49 3.89 28.67; 1.25 7.68 27.75; 3.77 5.43 27.75; 1.89 5.90 26.81; -0.64 2.00 26.82; -0.63 4.60 26.00; 1.88 8.51 26.00; -1.27 2.82 25.07; -3.79 5.07 25.06; 2.55 6.49 24.11; 0.04 6.62 24.11; -2.52 4.00 23.68; 0.00 3.90 23.69; 1.30 7.70 22.74; 3.81 5.41 22.73; 0.58 5.98 21.73; 3.12 7.13 21.71; -1.86 4.50 21.06; 0.57 8.60 21.06; -1.09 2.72 20.00; -3.61 5.07 20.14; 0.53 1.57 19.21; 2.95 6.19 19.11; -0.11 9.47 18.71; -2.64 3.51 18.91; 1.11 8.40 17.50; 3.28 5.11 17.51; 1.59 6.47 16.90; -0.08 0.83 16.86; 0.79 3.70 6.21; -3.24 6.83 6.00; -3.24 6.83 8.32; -0.21 0.57 8.25; 0.80 3.71 10.47; -3.24 6.84 10.50; -3.25 6.80 12.69; 0.80 3.71 12.70; 0.79 3.74 14.75; -3.26 6.93 14.89; -1.22 7.88 6.21; -0.21 5.79 6.00; -0.21 5.79 8.32; -2.23 4.74 8.25; -1.21 7.88 10.48; -0.21 5.78 10.50; -0.24 5.86 12.69; -1.22 7.87 12.68; -1.21 7.84 14.87; -0.25 5.73 14.95; -0.21 0.58 6.21; 0.79 8.92 6.00; 0.79 8.92 8.32; -1.22 7.87 8.25; -0.22 0.57 10.49; 0.80 8.92 10.50; 0.78 8.97 12.72; -0.19 0.59 12.66; -0.26 0.68 14.83; 0.83 8.84 15.00; -2.23 4.75 6.21; -1.22 2.66 6.00; -1.22 2.66 8.32; 1.80 6.83 8.25; -2.24 4.74 10.45; -1.23 2.67 10.48; -1.25 2.59 12.66; -2.23 4.74 12.70; -2.21 4.60 14.87; -1.22 2.68 14.93; 1.80 6.83 6.21; 2.81 4.74 6.00; 2.81 4.75 8.32; 0.79 3.70 8.25; 1.80 6.81 10.47; 2.81 4.74 10.51; 2.90 4.70 12.73; 1.78 6.81 12.66; 1.84 6.79 14.81; 2.82 4.73 15.04"}, "run_times": ["structure search with the learned potential PET-MAD and D3 (194 atoms): 496 s on 16 vCPUs (Intel Xeon).", "r²SCAN+rVV10 relaxation of the stack in our DFT code (194 atoms): 1,544 s on 32 vCPUs (AMD EPYC).", "r²SCAN+rVV10 gating of the stack with frozen ions in our DFT code (194 atoms): 1,491 s on 32 vCPUs (AMD EPYC).", "r²SCAN+rVV10 gating of the stack with relaxed ions in our DFT code (194 atoms): 4,935 s on 60 vCPUs (Intel Xeon).", "r²SCAN+rVV10 dielectric response of the bulk crystal in our DFT code (24 atoms): 160 s on 16 vCPUs (AMD EPYC)."]}